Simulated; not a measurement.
{"formula": "AlN", "space_group": "P6_3mc", "property": "point defect", "of": {"defect": "In on Al's site"}, "method": {"name": "HSE06 supercell at one k-point, with the atoms relaxed from where r²SCAN left them after a search in PBEsol, and corrected for its size, with r²SCAN's changes of energy in a larger supercell of 156 atoms", "program": "VASP 6.6.1, with our DFT code for the band gap and the permittivities, and pydefect 0.10.1 for the correction", "known_error": "This sort of defect wasn't checked systematically, but donors' levels deeper than 0.1 eV were 0.3 eV from measured ones on average, and anion vacancies' 0.5 eV; those tests had no larger supercell and no relaxation in the hybrid. This method failed a later check on impurities of many sorts, though it would have passed without the cases in Ge. It missed 11 of 52 measured levels, and we allowed at most a fifth. With each missed one put at a band edge, it was off by 17% of the gap on average, and a guess of mid-gap by 24%. That leaves out 54 more, which it hadn't settled or hadn't been run for. Of the 33 in hosts other than Ge it missed 2, and was off by 9%, against that guess's 24%."}, "notes": ["Charges from +2 to −4 were calculated, in a supercell of 64 atoms whose images lie 9.6 Å apart. There, at one mean-value k-point, away from Γ, VASP relaxed 28 defect structures with PBEsol, and then, with r²SCAN, the best at each charge that the defect held. A relaxation stops, often at its first step in the second functional, once it is predicted to gain under 4 meV more in the first or 8 meV in the second, and that gain is counted. One that runs out of steps may have up to 50 meV left. The size correction (after Kumagai and Oba) uses a static permittivity of 7.7 to 9.1 by axis.", "An electron that might trap itself beside it wasn't sought. Only the nearest neighbours are listed, so longer bonds may be left out.", "The remaining notes are on the crystal's structure and ground state.", "The gap in r²SCAN is typically 20 to 30% too narrow, by our tests."], "caution": "Some of these results are doubtful; see the notes after them.", "values": {"host_band_gap_eV": 5.6, "stable_charges": [0], "transition_levels": []}, "structure": {"cell": {"a": 3.107, "c": 4.979}, "sites": [["Al", "2b", "1/3", "2/3", 0], ["N", "2b", "1/3", "2/3", 0.3816]], "relaxed_in": "r²SCAN", "starting_structure": "a measured one from the Crystallography Open Database"}, "ground_state": {"method": "r²SCAN", "program": "our DFT code", "energy_above_hull_meV_per_atom": 0, "magnetic_order": "none"}, "notes_on_the_results": {"notes": ["VASP then relaxed the perfect cell and six of the defect's structures in HSE06, on the same lattice. The perfect cell's atoms hardly moved. The valence-band top is the perfect cell's highest level, moved by r²SCAN's step from its k-point to the true top, and the gap of 5.6 eV is HSE06's by our DFT code.", "With r²SCAN, VASP also relaxed the states that are stable or nearly so in a larger supercell, of 156 atoms whose images lie 12.3 Å apart, and corrected them likewise. That changed their energies by −0.02 eV at 0 and +0.11 eV at −2. HSE06 wasn't run in that cell, and its energies at those charges are given the same changes.", "The defect is neutral at every Fermi level, with no level found in the gap. No positive state was found to be stable in the gap. No negative state was found to be stable in the gap (though the crossing (0/−2) lies only 0.03 eV inside the conduction band).", "Counting from the valence-band top, the study from r²SCAN's energies, in the same gap, has no level in the gap.", "At a charge of 0, it has 4 N at 2.10 Å, where Al had 4 N at 1.89 Å.", "At a charge of −2 it can rearrange, but the best such structure that was found misses being stable by 0.06 eV where it comes nearest: it has 3 N at 2.22 Å, where Al had 4 N at 1.89 Å (of which 1 N is now 2.74 Å away), and one N atom has moved 0.9 Å away from the defect's site.", "The defect's own relaxation in HSE06 gained 0.00 eV at +2, 0.00 eV at 0, 0.00 eV at −1, 0.01 eV at −2, 0.01 eV at −3 and 0.01 eV at −4.", "HSE06 often makes so wide a gap too narrow, by a few tenths of an eV or, in the widest, by over 2 eV, so levels may lie further from one edge or both than is given, and one just inside the true gap may be missed.", "The functionals r²SCAN, HSE06 and DD-RSH-CAM disagree on whether this defect can turn negative (an acceptor level): in r²SCAN and HSE06 it is stable at a charge of 0; in DD-RSH-CAM at 0 and −2. A level counts here however deep it is, and needn't dope the crystal. No level has a value in two of them. These results aren't independent: each hybrid starts from r²SCAN's structures and spins and tries no other charge, and r²SCAN takes HSE06's band edges.", "Across a series of dopants on Al's site in this crystal, r²SCAN, HSE06 and DD-RSH-CAM mostly agree on the trend of the levels that all three give as values. Among 11 dopants, 52 pairs of those levels have the same charges and lie at least 5% of the gap apart in some functional, and all three put 49 of these pairs in the same order. That leaves out any level that one of them doesn't settle, on which they may agree less. On whether a dopant can turn positive, negative, both or neither anywhere in the gap, they agree for 10 of the 13 whose stable charges all three give.", "The remaining notes are on the crystal's structure and ground state.", "Only estimates put some other structures of this formula higher, so one may still be lower. They rest partly on a stored DFT result in our DFT code's r²SCAN, and partly on structures that a learned potential relaxed, and DFT didn't."]}, "run_times": {"this_property": ["Our DFT code, r²SCAN single point (4 atoms, 320 k-points): 4 s on 4 vCPUs (AMD EPYC).", "Our DFT code, HSE06 single point (4 atoms, 144 k-points): 3 s on 16 vCPUs (AMD EPYC).", "Our DFT code, r²SCAN single point with band energies (4 atoms, 600 k-points, bands at 4 k-points): 4 s on 4 vCPUs (AMD EPYC).", "Our DFT code, r²SCAN DFPT Γ-point phonons, permittivity and Born charges with their ground state (4 atoms, 320 k-points, further k-points of its own for the field's response): 8 s on 4 vCPUs (Intel Xeon).", "pydefect, finite-size charge corrections, 37 runs: 1 to 4 s each on 4 vCPUs, summing to 86 s.", "Its runs, timed or not, include those on the perfect crystal, and the semilocal search for the defect's structures."]}}